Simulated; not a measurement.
{"formula": "Ti4SiN2", "space_group": "Cmcm", "property": "electron–phonon coupling and superconductivity", "method": {"name": "Harmonic phonons and their coupling to the electrons by linear response in r²SCAN, without spin–orbit coupling, and then the isotropic Eliashberg equations, with an assumed μ* of 0.13, the conventional value (arXiv:cond-mat/9604124), which we take at the phonons' root mean square energy", "program": "dft", "known_error": "In our tests on 39 superconductors it gave 0.3 to 5.5 times the measured transition temperature, and typically 1.3 times, on 20 its λ was typically 1.5 times the value inferred from experiment, and a few metals that hardly superconduct, or don't, got transitions of up to 12 K."}, "notes": ["The mesh of phonons stands for a supercell 14 Å wide. The electrons' smearing of 0.4 eV, with which the phonons were calculated, can hide a weak charge-density wave. For the sums over the Fermi surface, the phonons and their coupling were interpolated onto a much denser mesh.", "Our own script gets the gap at 0 K, which is Δ and not 2Δ, from the isotropic transition by Mitrović's fit, the coherence length from that gap, and the penetration depth from λ and the plasma energy, as means over directions for a crystal without defects."], "caution": "Some of these results are doubtful; see the notes after them.", "values": {"electron_phonon_coupling_lambda": 0.4, "lambda_by_the_element_that_moves": {"Ti": 0.28, "Si": 0.05, "N": 0.07}, "three_lowest_branches_share_of_lambda_percent": 17, "most_strongly_coupled_share_of_the_zone_that_gives_half_of_lambda_percent": 45, "superconducting_temperature_K": 0.59, "superconducting_temperature_at_other_mu_star_K": {"0.10": 1.4, "0.16": 0.19}, "superconducting_temperature_anisotropic_K": 0.68, "superconducting_temperature_by_mcmillans_formula_K": 0.69, "superconducting_temperature_by_allen_and_dynes_formula_K": 0.7, "superconducting_gap_meV": 0.09, "london_penetration_depth_nm": 77, "coherence_length_nm": 480, "sommerfeld_coefficient_with_phonon_enhancement_mJ_per_K2_per_mol_of_formula_units": 11, "states_of_both_spins_at_fermi_level_per_eV_per_atom": 0.5, "plasma_energy_eV": 3.0, "root_mean_square_fermi_speed_1e6_m_per_s": 0.29, "coupling_weighted_logarithmic_mean_phonon_energy_meV": 31, "coupling_weighted_root_mean_square_phonon_energy_meV": 39, "lambda_times_mean_square_phonon_energy_meV2": 600, "phonon_energy_below_which_half_of_lambda_lies_meV": 30, "highest_phonon_energy_meV": 74}, "structure": {"cell": {"a": 3.149, "b": 10.136, "c": 10.596}, "sites": [["Ti", "4a", 0, 0, 0], ["Ti", "4c", 0, 0.4185, 0.25], ["Ti", "8f", 0, 0.2629, 0.6061], ["Si", "4c", 0, 0.1081, 0.25], ["N", "8f", 0, 0.3652, 0.0615]], "relaxed_in": "r²SCAN", "starting_structure": "a calculated one from the Alexandria database"}, "ground_state": {"method": "r²SCAN", "program": "dft", "energy_above_hull_meV_per_atom": 49, "magnetic_order": "none"}, "notes_on_the_results": {"notes": ["The anisotropic transition temperature is from equations that let the gap vary over the Fermi surface, and follow the density of states away from the Fermi level. At a quarter of that temperature, the middle 90% of the states at the Fermi level have gaps of 0.061 to 0.119 meV, a spread of 59% of their mean. With a transition under 1 K, that spread is unsure, and isn't among the values.", "With an eighth of the points on the mesh for the Fermi surface, λ comes out 1% higher, and the transition within 0.1 K. The full mesh's density of states is within 3% of the converged one. The phonons' own mesh wasn't refined. At q = (0, 0, 0.5), q = (0, 1, 0.5) and q = (0.5, 0.5, 0) in the reciprocal axes of the cell that is given, where a distortion would double the primitive cell, the phonons are merely interpolated, so an instability there could be missed."]}, "run_times": {"this_property": ["r²SCAN single point, 2 runs (14 atoms): 10 s (80 k-points) and 39 s (576 k-points) on 4 vCPUs (Intel Xeon).", "r²SCAN relaxation (14 atoms, 240 k-points, 2 steps): 14 s on 4 vCPUs (Intel Xeon 6975P-C).", "r²SCAN DFPT electron–phonon coupling with its ground state, Boltzmann resistivity and Eliashberg equations (14 atoms, 96 k-points, 12-point q-mesh, 2,592-point fine k- and q-mesh): 3.2 h on 60 vCPUs (AMD EPYC).", "Together these used 191 vCPU-hours."]}}